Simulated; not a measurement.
{"formula": "AgBiCr2O8", "space_group": "I-4", "property": "point defect", "of": {"defect": "Ag vacancy"}, "method": {"name": "r²SCAN supercell at one k-point, searched from several starting structures in PBEsol, corrected for its size, and set against HSE06's band edges", "program": "VASP 6.6.1, with our DFT code for the band edges and the permittivity, and pydefect 0.10.1 for the correction"}, "notes": ["Only the nearest neighbours are listed, so longer bonds may be left out. In such a compound of Bi and Cr, HSE06's gap may be too wide as well as too narrow, and the levels' depths err with it. The edges' error also passes into the formation energies of charged states, and of those with a shallow or localised carrier.", "The remaining notes are on the crystal's structure and ground state.", "The gap in r²SCAN is typically 20 to 30% too narrow, by our tests.", "With spin–orbit coupling a gap in r²SCAN is usually too narrow, so it needn't be nearer the real one than the gap without."], "caution": "Some of these results are doubtful; see the notes after them.", "structure": {"cell": {"a": 5.069, "c": 11.626}, "sites": [["Ag", "2a", 0, 0, 0], ["Bi", "2c", 0, 0.5, 0.25], ["Cr", "2b", 0, 0, 0.5], ["Cr", "2d", 0, 0.5, 0.75], ["O", "8g", 0.1232, 0.2398, 0.4201], ["O", "8g", 0.1295, 0.7435, 0.8259]], "relaxed_in": "r²SCAN", "starting_structure": "a measured one from the Crystallography Open Database"}, "values": {"host_band_gap_eV": 2.54, "stable_charges": [1, -1], "further_charges_may_be_stable": true, "transition_levels": [{"charges": "+1/-1", "above_valence_band_eV": 0.52, "below_conduction_band_eV": 2.02}], "formation_energy_with_fermi_level_at_valence_band_top_eV": {"+1": 1.46, "-1": 2.5}, "formation_energy_with_fermi_level_in_mid_gap_eV": 1.23, "growth_for_these_energies": {"chemical_potentials_from_elements_at_0_K_eV": {"Ag": -0.21}, "in_equilibrium_with": ["solid Ag₂CrO₄ from the Materials Project", "solid Bi₆Cr₂O₁₅ from the Materials Project", "solid CrO₂ from the Materials Project"]}}, "ground_state": {"method": "r²SCAN", "program": "our DFT code", "energy_above_hull_meV_per_atom": 0, "magnetic_order": "none"}, "notes_on_the_results": {"notes": ["By its imaginary polar vibration the perfect crystal would distort at 0 K, and these numbers are for the undistorted form.", "Charges from +1 to −1 were calculated, in a supercell of 60 atoms whose images lie 9.9 Å apart. There, at one mean-value k-point, away from Γ, VASP relaxed eight defect structures with PBEsol, and then, with r²SCAN, the best at each charge that the defect held. A relaxation stops, often at its first step in the second functional, once it is predicted to gain under 4 meV more in the first or 8 meV in the second, and that gain is counted. One that runs out of steps may have up to 50 meV left. The size correction (after Kumagai and Oba) uses a static permittivity taken as 139 to over 200 by axis. In our DFT code's perturbation theory with r²SCAN a polar vibration is imaginary, at 24i cm⁻¹, so the crystal has no static permittivity of its own, and that vibration is taken as real and very soft.", "Aligned by the mean electrostatic potential, HSE06's valence-band top lies 0.71 eV below r²SCAN's, and its conduction-band bottom 0.32 eV above r²SCAN's, whose gap is 1.52 eV with the supercell's settings. These values leave out spin–orbit coupling, which narrows the ground state's gap by 0.21 eV. Unless it is said below, a deep level stays put while those edges move, so its depth changes by that edge's shift.", "The level (+1/−1) takes more than one electron at once, but there the charge 0 lies 0.05 eV higher with its hole self-trapped (and its self-interaction taken out), so near that a negative U isn't shown.", "At a charge of −1, its 8 nearest O (at first 2.50 Å away) move about 0.05 Å outwards. At a charge of +1, one O atom nearby moves 1.2 Å, and then has 1 O at 1.44 Å.", "By these energies the crystal can't form from O₂ at 1000 K and 1 bar (−1.10 eV for O), so the growth that needs the least of that gas is taken, whether or not it is the best.", "The following capture's numbers are only for information, and aren't settled, since one of its two states is never stable. At a charge of 0 the defect can capture an electron from the conduction-band bottom, which frees 2.07 eV. The atoms then move, by 3.8 amu^½ Å in mass-weighted distance, and give 0.58 eV to phonons, so the emission peaks at 1.49 eV. Of that relaxation, 0.25 eV is the correction for the cell's size, mostly for the ions' polarisation beyond it. The motion and its forces are only those within the cell. By the forces that set off that motion, the phonons' mean energy is 53 meV, and so the Huang–Rhys factor is 11. That makes the band 0.42 eV wide at half its height in the cold, and 0.47 eV at 300 K. The two states' parabolas cross 0.95 eV up, which is the classical barrier to capture without light. Any error in HSE06's gap passes into these energies. This capture is at the level (0/−1), 0.47 eV above the valence-band top and 2.07 eV below the conduction-band bottom. That isn't among the levels above, since the state at a charge of 0 misses being stable by 0.05 eV where it comes nearest. In that state the hole traps itself. 57% of its orbital is on one Ag, with 6% on one O nearby. The Ag's 8 bonds to O, of 2.46 to 2.51 Å, change by between −0.24 and +0.23 Å. The Ag moves 0.22 Å relative to those neighbours.", "With the Fermi level at the valence-band top, Bi on Ag's site and a distant vacancy of Bi together cost 1.6 eV less, so there this vacancy may turn into such a pair.", "With the Fermi level at the valence-band top, the formation energy is 2.03 eV at a charge of 0. By these runs that charge is never stable.", "With the Fermi level less than 0.04 eV below the conduction-band bottom its energy is below zero, so it would form until it had pushed the Fermi level back."], "on_the_method": {"known_error": "This sort of defect wasn't checked systematically, but donors' levels deeper than 0.1 eV were 0.4 eV from measured ones on average, and anion vacancies' 0.6 eV; formation energies were 0.5 eV off for Schottky and Frenkel pairs, nearly all in halides, and a like calculation of neutral oxygen vacancies was 0.8 eV off."}}, "run_times": {"this_property": ["Our DFT code, r²SCAN single point (12 atoms, 75 k-points): 8 s on 4 vCPUs (Intel Xeon).", "Our DFT code, HSE06 single point with band energies (12 atoms, 75 k-points, bands at 5 k-points): 2.1 min on 16 vCPUs (Intel Xeon).", "Our DFT code, r²SCAN single point with band energies (12 atoms, 128 k-points, bands at 4 k-points): 11 s on 4 vCPUs (Intel Xeon).", "Our DFT code, r²SCAN DFPT Γ-point phonons, permittivity and Born charges with their ground state (12 atoms, 128 k-points, further k-points of its own for the field's response): 30 s on 16 vCPUs (AMD EPYC).", "Our DFT code, r²SCAN DFPT Γ-point phonons with their ground state (12 atoms, 432 k-points): 62 s on 16 vCPUs (AMD EPYC).", "pydefect, finite-size charge corrections, 12 runs: 2 to 5 s each on 4 vCPUs (AMD EPYC), summing to 31 s.", "Its runs, timed or not, include those on the perfect crystal, and any on an element, but not those behind its hull of competing phases."]}}